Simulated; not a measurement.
{"formula": "CoPdSe4", "space_group": "P2/m", "property": "one free layer's structure and bands, and the energy to peel it off the crystal", "method": {"name": "r²SCAN+rVV10", "program": "dft", "known_error": "In our tests its exfoliation energies lay within the wide scatter of measurements for three crystals and 35% under the one measurement for a fourth, and of gapless layers only graphene has been compared, whose work function it put 0.3 eV too low."}, "notes": ["Energies are for each Å² that the layer has in the crystal.", "The layer's values leave out spin–orbit coupling.", "The shortest contact between the crystal's layers is Se–Se.", "The layer was relaxed with about 14 Å of vacuum between its images, keeping its symmetry, and wasn't tested for distortions or unstable vibrations. Its cell is converged to about 0.3% by its stress, with any steps made between relaxations in fixed cells.", "The space group and the ground state are the bulk crystal's, as are the sizes of the errors in the later notes, though their warnings about the method hold for the layer too."], "structure": {"free_layer": {"layer_group_in_its_standard_setting": "p2/m11", "cell": {"a": 3.426, "b": 6.07, "gamma": 90.0}, "columns": ["element", "x", "y", "height_Å"], "atoms": [["Co", 0.0, 0.0, 0.0], ["Pd", 0.5, 0.5, 0.0], ["Se", 0.0, 0.3102, -1.402], ["Se", 0.5, 0.8471, -1.354], ["Se", 0.5, 0.1529, 1.354], ["Se", 0.0, 0.6898, 1.402]], "relaxed_in": "r²SCAN+rVV10"}, "bulk_crystal": {"cell": {"a": 4.932, "b": 3.598, "c": 6.364, "beta": 93.55}, "sites": [["Co", "1a", 0, 0, 0], ["Pd", "1f", 0, 0.5, 0.5], ["Se", "2m", 0.2531, 0, 0.3264], ["Se", "2n", 0.2518, 0.5, 0.8643]], "relaxed_in": "r²SCAN+rVV10", "starting_structure": "a calculated one from the Alexandria database"}}, "values": {"exfoliation_energy_meV_per_Å2": 38.5, "exfoliation_energy_meV_per_atom": 147, "exfoliation_energy_without_relaxing_the_layer_meV_per_Å2": 49.7, "layer_band_gap_eV": 0.0, "layer_states_at_fermi_level_per_eV_per_atom": 0.39, "layer_work_function_eV": 5.72, "layer_magnetic_order": "none", "layer_thickness_between_outermost_nuclei_Å": 2.8, "layer_strain_when_freed_percent": {"least": -4.8, "greatest": -4.6}, "layer_spacing_in_the_crystal_Å": 4.92, "shortest_contact_between_layers_Å": 2.91}, "ground_state": {"method": "r²SCAN+rVV10", "program": "dft", "energy_above_hull_meV_per_atom": 16, "magnetic_order": "none"}, "run_times": {"this_property": ["r²SCAN+rVV10 single point, 12 runs (6 atoms): from 11 s to 50 s (both of those: 2,016 k-points) on 16 vCPUs (AMD EPYC), summing to 5.3 min.", "r²SCAN+rVV10 single point, 2 runs (6 atoms, 144 k-points, cell with vacuum): 23 to 33 s each on 4 vCPUs (AMD EPYC).", "r²SCAN+rVV10 relaxation in a fixed cell, 9 runs (6 atoms, 144 k-points, cell with vacuum): from 9 s (4 steps) to 27 s (spin-polarised, 5 steps) on 16 vCPUs (AMD EPYC), summing to 3.0 min.", "r²SCAN+rVV10 single point with band energies (6 atoms, 144 k-points, bands at 201 k-points, cell with vacuum): 15 s on 16 vCPUs (AMD EPYC).", "Together these used 2.4 vCPU-hours."]}}